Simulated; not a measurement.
{"formula": "Ba6AgIn", "space_group": "I4/mmm", "property": "electric field gradients and quadrupole couplings", "method": {"name": "r²SCAN", "program": "dft", "known_error": "These runs use the DFT code's usual PAW data, as the ground state did."}, "notes": ["The gradients are for atoms at rest. Vzz is the tensor's principal value of largest size. A coupling is the size of eQVzz/h, for the isotope's tabulated quadrupole moment Q (Stone, IAEA, INDC(NDS)-0833, 2021). A site's number counts its element's sites in the structure's order.", "Spin–orbit coupling is left out, which can move the gradients at and beside In. In our tests it moved some heavy elements' by next to nothing, and Bi's in Bi₂Se₃ by over half.", "The gradients are those of the magnetic state, whose order, uneven filling of the orbitals or slight distortion can give a site a gradient or an asymmetry that the structure's symmetry forbids. Where it makes a site's atoms differ, the largest is given. An NQR line leaves out the hyperfine field of that order, which would split it.", "The remaining notes are on the crystal's structure and ground state.", "r²SCAN can give a metal moments that are too large, or that the real one lacks, and can choose the wrong order."], "caution": "Some of these results are doubtful; see the notes after them.", "values": {"sites": {"Ba1": {"Vzz_1e21_V_per_m2": -4.88, "asymmetry": 0.0, "isotope": "137Ba", "quadrupole_coupling_size_MHz": 27.8, "highest_NQR_line_MHz": 13.9}, "Ba2": {"Vzz_1e21_V_per_m2": 2.82, "asymmetry": 0.2, "isotope": "137Ba", "quadrupole_coupling_size_MHz": 16.1, "highest_NQR_line_MHz": 8.09}, "Ag": {"Vzz_1e21_V_per_m2": 2.4, "asymmetry": 0.0}, "In": {"Vzz_1e21_V_per_m2": 3.34, "asymmetry": 0.0, "Vzz_axis": "along c", "isotope": "115In", "quadrupole_coupling_size_MHz": 62.3, "highest_NQR_line_MHz": 10.4}}}, "structure": {"cell": {"a": 6.004, "c": 22.987}, "sites": [["Ba", "4e", 0, 0, 0.254], ["Ba", "8g", 0, 0.5, 0.0855], ["Ag", "2a", 0, 0, 0], ["In", "2b", 0, 0, 0.5]], "relaxed_in": "r²SCAN", "starting_structure": "a calculated one from the Alexandria database"}, "ground_state": {"method": "r²SCAN", "program": "dft", "energy_above_hull_meV_per_atom": null, "magnetic_order": "antiferromagnetic"}, "notes_on_the_results": {"notes": ["At In, a coarser mesh of k-points changes the gradient by 8%.", "At Ba1, Ba2 and Ag, a coarser mesh of k-points may change the gradient by up to a quarter, or by 0.04 × 10²¹ V/m² where it is small.", "The remaining notes are on the crystal's structure and ground state.", "We don't give the energy above the hull, which is in doubt."]}, "run_times": {"this_property": ["r²SCAN single point with electric field gradients (16 atoms, 256 k-points, spin-polarised): 2.1 min on 16 vCPUs (Intel Xeon).", "r²SCAN single point with electric field gradients on a coarser k-mesh as a check (16 atoms, 128 k-points, spin-polarised): 4.5 min on 4 vCPUs (Intel Xeon).", "Together these used 52 vCPU-minutes."]}}